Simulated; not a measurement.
{"formula": "WFe2Rh5", "space_group": "I4/mmm", "property": "magnetic moments under pressure", "method": {"name": "r²SCAN, from cells of slightly less and more volume with the shape and atoms relaxed, at 0 K", "program": "dft", "known_error": "In our tests of r²SCAN on three strongly magnetic metals, the net moment's fall with pressure was within 12% of the measured one in two of them, but three times too small in YFe₂, and in 29 crystals whose d ln m/d ln V was 1 or more, another meta-GGA found no magnetic order in half, and typically differed by a factor of two in the rest."}, "notes": ["The values leave out spin–orbit coupling.", "The remaining notes are on the crystal's structure and ground state.", "r²SCAN puts the magnetic metals Cr, Fe and Co too low in energy beside many of their compounds, so one that has been made can seem unstable, most of all where that element is among its competing phases.", "r²SCAN can give a metal moments that are too large, or that the real one lacks, and can choose the wrong order."], "caution": "The crystal's structure or ground state is in some doubt; see the notes after the results.", "values": {"log_moment_slope_with_log_volume": 0.59, "hydrostatic_bulk_modulus_GPa": 254}, "structure": {"cell": {"a": 3.882, "c": 14.46}, "sites": [["W", "2a", 0, 0, 0], ["Fe", "4e", 0, 0, 0.253], ["Rh", "2b", 0, 0, 0.5], ["Rh", "8g", 0, 0.5, 0.1291]], "relaxed_in": "r²SCAN", "starting_structure": "a calculated one from the Alexandria database"}, "ground_state": {"method": "r²SCAN", "program": "dft", "energy_above_hull_meV_per_atom": 70, "magnetic_order": "antiferromagnetic"}, "notes_on_the_results": {"notes": ["With 2% less and more volume (steps of 0.02 in ln V), and the shape and atoms relaxed, in the same magnetic order, the pressure changes by +5.34 and −4.84 GPa, which is a bulk modulus of 254 GPa. Each 1% of volume changes a by 0.34% and c by 0.31%.", "The integral of the spin density's size, which is 0.95 μB per atom, changes by −1.22% when squeezed and by +1.13% when stretched, so d ln m/d ln V is 0.59.", "The remaining notes are on the crystal's structure and ground state.", "Against the structure on which the magnetic orders were first compared, the lowest one's relaxation strains the crystal by up to 1.3%."]}, "run_times": {"this_property": ["r²SCAN relaxation in a fixed cell, 5 runs (16 atoms, 392 k-points, spin-polarised): from 14 s (1 step) to 66 s (4 steps) on 16 vCPUs, summing to 2.4 min."]}}